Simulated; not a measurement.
{"formula": "Co8Au", "space_group": "I4/mmm", "property": "Mössbauer parameters", "of": {"nucleus": "197Au"}, "method": {"name": "r²SCAN", "program": "dft", "known_error": "Those of linear gold(I) were 11 to 38% too small, and those of square-planar gold(III) up to 1.9 mm/s off, most of all where the measured one is near zero. These runs use the DFT code's usual PAW data, as the ground state did."}, "notes": ["The hyperfine field rests on the calculated magnetic order, leaves out its orbital and dipolar parts, which can be as large, and isn't given as a value. It has hardly been tested at this nucleus, and may be several times off.", "Spin–orbit coupling is left out, which can move the gradients at and beside Au. In our tests it moved some heavy elements' by next to nothing, and Bi's in Bi₂Se₃ by over half.", "The gradients are those of the magnetic state, whose order, uneven filling of the orbitals or slight distortion can give a site a gradient or an asymmetry that the structure's symmetry forbids.", "The line was fitted to shifts from −1.47 to +2.45 mm/s, so one outside that range may be further off.", "The remaining notes are on the crystal's structure and ground state.", "r²SCAN puts the magnetic metals Cr, Fe and Co too low in energy beside many of their compounds, so one that has been made can seem unstable, most of all where that element is among its competing phases.", "r²SCAN can give a metal moments that are too large, or that the real one lacks, and can choose the wrong order."], "structure": {"cell": {"a": 7.639, "c": 3.572}, "sites": [["Co", "8h", 0.3229, 0.3229, 0], ["Co", "8i", 0.3415, 0, 0], ["Au", "2a", 0, 0, 0]], "relaxed_in": "r²SCAN", "starting_structure": "a calculated one from the Alexandria database"}, "values": {"sites": {"Au": {"isomer_shift_mm_per_s": null, "quadrupole_splitting_mm_per_s": 0.23, "Vzz_1e21_V_per_m2": 2.18, "asymmetry": 0, "Vzz_axis": "along c", "contact_hyperfine_field_T": null}}}, "ground_state": {"method": "r²SCAN", "program": "dft", "energy_above_hull_meV_per_atom": 91, "magnetic_order": "ferromagnetic"}, "notes_on_the_results": {"notes": ["The parameters are for atoms at rest. Velocities are for the γ ray of 77.3 keV. The splitting has the sign of eQVzz, for the ground level's tabulated quadrupole moment Q of +547 mb (Stone, IAEA, INDC(NDS)-0833, 2021).", "At Au the isomer shift comes out as +3.77 mm/s.", "At Au the calculation gives a contact hyperfine field of −82.5 T, counted as positive along the crystal's net spin moment.", "By Löwdin's projections in the DFT code, Au's d orbitals hold 9.63 electrons, and dxy + dx²−y² − (dxz + dyz)/2 − dz² is −0.01, with z along the axis of Vzz. These counts move charge from anions to cations, so they compare only between sites with like neighbours, and to about 0.03 electron. A positive imbalance makes Vzz more positive, but uneven p orbitals, which aren't counted, often outweigh it.", "The isomer shift is against a source in Pt, from the density at the nucleus by a straight line that is fitted to the measured shifts of 12 sites. It misses those by nearly a fifth of their range, so the shift isn't given as a value."]}, "run_times": {"this_property": ["r²SCAN single point with electric field gradients (9 atoms, 3,993 k-points, spin-polarised): 74 s on 16 vCPUs (Intel Xeon).", "r²SCAN single point with electric field gradients on a coarser k-mesh as a check (9 atoms, 2,187 k-points, spin-polarised): 2.5 min on 4 vCPUs (Intel Xeon).", "r²SCAN single point (9 atoms, 1,029 k-points, spin-polarised): 46 s on 16 vCPUs (Intel Xeon).", "Together these used 42 vCPU-minutes."]}}